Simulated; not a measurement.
{"formula": "NaUO2(CO3)", "space_group": "Pmn2_1", "property": "effective masses", "method": {"name": "r²SCAN+U without spin–orbit coupling or phonons, as the bare bands' conductivity masses, averaged over each edge's carriers at 300 K", "program": "The DFT code and BoltzTraP2 26.3.1"}, "notes": ["A carrier's mass is the harmonic mean over directions.", "The distance to the next band is the least at one k-point, among the states within 0.1 eV of the edge.", "The moments are held in their order, which a real crystal may have lost at 300 K. Another order, even of nearly the same energy, can halve or double a heavy mass.", "Values are capped at 50 mₑ. A heavier mass is only rough, and the interpolation's noise can make it far too light.", "These masses can depend strongly on the U, and with the same U two codes differed by a quarter in one of our tests. Real carriers in such a crystal may hop as small polarons, which are left out.", "In reality an actinide's 5f bands are much changed by spin–orbit coupling and by correlation, which are left out, so the figures for any edge that is made of them are only a rough guide.", "The remaining notes are on the crystal's structure and ground state.", "The ground state's moments on uranium are the spins alone, without the orbital moments that spin–orbit coupling brings. The real moments on uranium, and their order, may be quite different, or they may vanish.", "In our tests on UO₂, CeO₂ and CeF₃, the gap in r²SCAN+U was about 1 to 3 eV too narrow (against the measured gaps in Chen and Kaltsoyannis, J. Phys. Chem. C 126, 11426, 2022; Lukens et al., Chemical Science, 2023; and Itoh et al., Journal of Luminescence, 2009).", "With spin–orbit coupling a gap in r²SCAN+U is usually too narrow, so it needn't be nearer the real one than the gap without.", "r²SCAN+U can choose the wrong magnetic order, or give one to a crystal that really has none."], "caution": "Some of these results are doubtful; see the notes after them.", "structure": {"cell": {"a": 4.896, "b": 4.404, "c": 10.684}, "sites": [["Na", "2a", 0, 0.2284, 0], ["U", "2a", 0, 0.7377, 0.256], ["C", "2a", 0, 0.6478, 0.753], ["O", "2a", 0, 0.3568, 0.7746], ["O", "2a", 0, 0.7282, 0.0823], ["O", "2a", 0, 0.7493, 0.4282], ["O", "4b", 0.2319, 0.7755, 0.7427]], "relaxed_in": "r²SCAN+U (U = 1 eV on uranium)", "starting_structure": "a guess, made by putting other elements into another crystal's structure, and relaxing or resizing it with learned potentials"}, "values": {"electron_mass_mₑ": 44, "electron_masses_by_direction_mₑ": {"along a": 24, "along b": 39, "along c": "over 50"}, "electron_density_of_states_mass_mₑ": 22, "effective_density_of_conduction_states_at_300_K_per_cm3": 2.5e+21, "distance_to_the_next_conduction_band_of_its_spin_eV": 0.0, "hole_mass_mₑ": "over 50", "hole_masses_by_direction_mₑ": {"along a": 31, "along b": 41, "along c": "over 50"}, "hole_density_of_states_mass_mₑ": 24, "effective_density_of_valence_states_at_300_K_per_cm3": 3e+21, "distance_to_the_next_valence_band_of_its_spin_eV": 0.0}, "ground_state": {"method": "r²SCAN+U", "program": "dft", "energy_above_hull_meV_per_atom": 34, "magnetic_order": "antiferromagnetic", "kind_of_order_is_decided_in_this_method": false}, "notes_on_the_results": {"notes": ["Electrons: 23.9 mₑ along a, 38.7 along b and 55000 along c, with a harmonic mean of 44.3. Their density-of-states mass, with all bands and valleys, is 21.8 mₑ. Two bands of one spin meet at the edge, to within 5 meV.", "Holes: 31.1 mₑ along a, 41.2 along b and 22000 along c, with a harmonic mean of 53. Their density-of-states mass, with all bands and valleys, is 24.1 mₑ. Two bands of one spin meet at the edge, to within 5 meV.", "The gap of these bands, 1.91 eV, is well under HSE06's, 3.44, so their edges may be other states than the real ones, or have other shapes.", "The magnetic cell is twice as large as the crystal's primitive cell. That folds the bands, so the next band can be the same one, brought from another wavevector.", "The remaining notes are on the crystal's structure and ground state.", "The magnetic order is undecided, since the lowest states are too close to rank with confidence.", "The gap depends on the order: in r²SCAN+U and on the same k-points, another state, with a net moment of 1.0 μB per formula unit, has a gap that is 0.14 eV narrower."], "on_the_method": {"known_error": "We have no test on magnets or on bands as narrow as its electrons' and holes', whose masses depend strongly on the functional and the U, and whose real carriers often hop as small polarons."}}, "run_times": {"this_property": ["r²SCAN+U single point with band energies, 4 runs (32 atoms, 96 k-points, spin-polarised): from 2.9 min (bands at 24 k-points) to 14 min (bands at 320 k-points) on 16 vCPUs (Intel Xeon), summing to 27 min.", "BoltzTraP2, band interpolation and Boltzmann transport (32 atoms, 12 bands, 50 irreducible k-points): 4 s on 4 vCPUs (Intel Xeon).", "Together these used 7.1 vCPU-hours."]}}